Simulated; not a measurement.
{"formula": "Sc6ZnP2", "space_group": "P-62m", "property": "relaxed structure and formation energy", "method": {"name": "r²SCAN", "program": "dft", "known_error": "On compounds other than oxides and halides in our tests, it missed measured formation enthalpies by 0.06 eV per atom and volumes by 1.6% on average. Its competing phases and elements may have used any of our builds. Put on one zero, their energies agreed within 0.13 meV per atom in nine of ten, but about one magnetic run in fifty ended in another state."}, "notes": ["A learned potential took the relaxation's first steps, and DFT finished it. No distortion of lower symmetry was looked for, except any that an order of spins or orbitals brings, so the crystal may be unstable against one.", "The hull is built from a list of measured and predicted phases of these elements, in the same method. Most of those were relaxed by a learned potential and then loosely by DFT, which in a few left the potential's cell as it was.", "In our tests the cohesive energies of 22 transition metals missed by 0.4 eV per atom on average, and a compound carries its elements' errors in proportion.", "The states at the Fermi level are averaged over about 0.1 eV.", "A label such as Sc1 counts that element's sites, in the structure's order.", "The formation energy is relative to hcp Sc (ferromagnetic in r²SCAN, unlike the real metal; the moments lower that metal by about 40 meV per Sc atom), hcp Zn and black P (measured enthalpies usually start from red P or else from white P, which lies higher).", "Our list of phases has no other structure of this formula, so none was compared.", "r²SCAN can give a metal moments that are too large, or that the real one lacks, and can choose the wrong order."], "structure": {"cell": {"a": 7.203, "c": 3.935}, "sites": [["Sc", "3f", 0.4161, 0, 0], ["Sc", "3g", 0.7431, 0, 0.5], ["Zn", "1a", 0, 0, 0], ["P", "2d", "1/3", "2/3", 0.5]], "relaxed_in": "r²SCAN", "before_relaxation": {"source": "a calculated one from the Alexandria database", "space_group": "P-62m", "cell": {"a": 7.312, "c": 3.8}, "sites": [["Sc", "3f", 0.403, 0, 0], ["Sc", "3g", 0.7286, 0, 0.5], ["Zn", "1a", 0, 0, 0], ["P", "2d", "1/3", "2/3", 0.5]]}}, "values": {"formation_energy_eV_per_atom": -0.82, "energy_above_hull_meV_per_atom": 70, "cohesive_energy_eV_per_atom": 4.42, "band_gap_eV": 0.0, "states_at_fermi_level_per_eV_per_atom": 0.46, "unenhanced_sommerfeld_coefficient_mJ_per_K2_per_mol_of_atoms": 1.07, "density_g_per_cm3": 3.73, "volume_Å3_per_atom": 19.65, "magnetic_order": "ferromagnetic", "kind_of_order_is_decided_in_this_method": true, "net_moment_μB_per_formula_unit": 6.17, "dimensions_of_bonding": 3, "is_polar": false, "nearest_neighbours_Å": {"Sc–Zn": 2.7, "Sc–P": 2.72}, "neighbours": {"Sc1": "4 P at 2.93 Å, 1 Zn at 3.00 Å and 6 Sc (2 at 3.07 and 4 at 3.28 Å)", "Sc2": "2 Zn at 2.70 Å, 2 P at 2.72 Å and 8 Sc (2 at 3.07, 2 at 3.20 and 4 at 3.28 Å)", "Zn": "9 Sc (6 at 2.70 and 3 at 3.00 Å) [tricapped trigonal prism]", "P": "9 Sc (3 at 2.72 and 6 at 2.93 Å)"}, "shortest_distances_of_other_pairs_Å": {"Zn–Zn": 3.94}, "lowest_mixture_of_other_formulas": [{"formula": "Sc3P2", "space_group": "Pnma", "share_of_atoms": 0.37, "formation_energy_eV_per_atom": -1.425, "structure_is_from": "the Materials Project"}, {"formula": "Sc2Zn", "space_group": "Pnma", "share_of_atoms": 0.333, "formation_energy_eV_per_atom": -0.295, "structure_is_from": "OQMD"}, {"formula": "Sc3P", "space_group": "Pnma", "share_of_atoms": 0.296, "formation_energy_eV_per_atom": -0.893, "structure_is_from": "the Materials Project"}], "energy_above_that_mixture_meV_per_atom": 70}, "notes_on_the_results": {"notes": ["Through its 4 P, Sc1 shares edges with 8 Sc, and corners with 16 Sc (Sc–P–Sc 71 to 138°). Through its 2 P, Sc2 shares edges with 2 Sc, and corners with 12 Sc (Sc–P–Sc 71 to 138°). That count leaves out Zn."]}, "run_times": {"relaxation_and_ground_state": ["The learned potential PET-MAD, first guess at the structure, which DFT may not use (9 atoms): 12 s on 4 vCPUs (Intel Xeon).", "r²SCAN single point, 10 runs: from 13 s (9 atoms, 225 k-points, light settings) to 83 s (9 atoms, 225 k-points, spin-polarised, light settings) on 4 vCPUs (Intel Xeon), summing to 7.0 min.", "r²SCAN single point, 7 runs (18 atoms, spin-polarised): from 12 s (5×5×5 k-mesh, light settings) to 1.7 min (270 k-points) on 16 vCPUs, summing to 4.1 min.", "r²SCAN relaxation, 5 runs (spin-polarised): from 11 s (9 atoms, 270 k-points, 6 steps) to 87 s (18 atoms, 112 k-points, 6 steps) on 16 vCPUs, summing to 4.4 min.", "r²SCAN single point with band energies (9 atoms, 637 k-points, bands at 128 k-points, spin-polarised): 15 s on 16 vCPUs (AMD EPYC).", "Together these used 2.8 vCPU-hours."]}}